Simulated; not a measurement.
{"formula": "Mn2Al3Si3O11(OH)3", "space_group": "P2_1/m", "property": "the elastic constants, and the bulk, shear and Young's moduli", "method": {"name": "small strains, starting from the crystal as relaxed in MS2", "program": "VASP 6.6.1", "run_in": "MS2", "as_run": ["VASP strained the relaxed crystal, in MS2."], "in_general": "The cell is strained slightly along each independent direction, its atoms are relaxed, and the elastic constants are read from the stresses, in the ground state's own method and magnetic order. The moduli are Hill's means for a dense polycrystal at 0 K. They say how a perfect crystal gives at first, and nothing of when it yields or breaks. Our DFT code, VASP or ABINIT gives the forces and stresses, and our own scripts fit the constants to them. Outside our DFT code they also relax the atoms, and they correct VASP's stress for its cutoff.", "caveats": ["This is ideal sursassite. The mineral also holds some Ca, Mg and Fe."]}, "notes": ["VASP strained the relaxed crystal, in MS2."], "structure": {"cell": {"a": 8.645, "b": 5.742, "c": 9.689, "beta": 109.14}, "sites": [["Mn", "2e", 0.2494, 0.25, 0.328], ["Mn", "2e", 0.336, 0.25, 0.6873], ["Al", "2a", 0, 0, 0], ["Al", "2b", 0.5, 0, 0], ["Al", "2c", 0, 0, 0.5], ["H", "2e", 0.0536, 0.25, 0.73], ["H", "2e", 0.2061, 0.25, 0.9672], ["H", "2e", 0.4481, 0.25, 0.1751], ["Si", "2e", 0.6577, 0.25, 0.4903], ["Si", "2e", 0.7074, 0.25, 0.8072], ["Si", "2e", 0.8064, 0.25, 0.1944], ["O", "2e", 0.0613, 0.25, 0.6303], ["O", "2e", 0.0867, 0.25, 0.9233], ["O", "2e", 0.4124, 0.25, 0.0669], ["O", "2e", 0.4949, 0.25, 0.3531], ["O", "2e", 0.5713, 0.25, 0.8936], ["O", "2e", 0.5906, 0.25, 0.6336], ["O", "2e", 0.9116, 0.25, 0.0818], ["O", "2e", 0.9486, 0.25, 0.3605], ["O", "4f", 0.1853, 0.5148, 0.1678], ["O", "4f", 0.227, 0.5128, 0.498], ["O", "4f", 0.309, 0.5208, 0.832]], "relaxed_in": "MS2", "starting_structure": "a measured one from the Crystallography Open Database"}, "values": {"bulk_modulus_in_GPa": 144, "shear_modulus_in_GPa": 80, "Young's_modulus_in_GPa": 203}, "notes_on_the_results": {"notes": ["Elastic constants in GPa (atoms relaxed under strains of about 1%, x along a and y in the plane of a and b): C₁₁ = 228, C₁₂ = 93.9, C₁₃ = 88.4, C₂₂ = 293, C₂₃ = 69.8, C₃₃ = 281, C₄₄ = 62.4, C₅₅ = 80.9, C₆₆ = 89.3, C₁₅ = 22.7, C₂₅ = 16.2, C₃₅ = −1.4, C₄₆ = 16.5.", "A polycrystal, by Hill's mean: bulk modulus 144 GPa, shear modulus 80.4 GPa, Young's modulus 203 GPa, Poisson's ratio 0.26."]}, "run_times": {"this_calculation": ["The learned potential PET-OMat, finite-difference Hessian to precondition DFT's relaxation, 9 runs (50 atoms): 21 to 27 s each on 4 vCPUs (Intel Xeon), summing to 3.5 min.", "VASP, MS2 relaxation in a fixed cell for the elastic constants, 9 runs (50 atoms, 50 k-points, spin-polarised): from 50 min (5 steps) to 1.9 h (6 steps) on 32 vCPUs (AMD EPYC), summing to 11 h.", "Together these used 357 vCPU-hours."]}}